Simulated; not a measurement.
{"formula": "CsCl2F", "space_group": "P4/mmm", "property": "Bader charges", "method": {"name": "r²SCAN+rVV10, with Bader's analysis of the density", "program": "our DFT code", "known_error": "In our tests on over 100 crystals, our DFT code's and VASP's mean charges of an element differed by 0.01 e in the median, and by about 0.3 e at most, in perchlorates, where our DFT code's match a calculation with all the electrons."}, "notes": ["A Bader charge is not an oxidation state: in a salt it's usually smaller, and in an alloy it also counts how the atoms share the space.", "Our own script averages the atoms' charges, and gives any maximum of the density on a bond between two like atoms of a non-metal or metalloid to those atoms.", "The remaining notes are on the crystal's structure and ground state.", "The gap of a halide in r²SCAN+rVV10 is typically 25 to 35% too narrow, by our tests."], "structure": {"cell": {"a": 4.143, "c": 6.868}, "sites": [["Cs", "1a", 0, 0, 0], ["Cl", "2h", 0.5, 0.5, 0.3489], ["F", "1c", 0.5, 0.5, 0]], "relaxed_in": "r²SCAN+rVV10", "starting_structure": "a calculated one, made by putting other elements into a structure from the Materials Project or the Crystallography Open Database and relaxing it with the learned potential PET-OMat"}, "values": {"mean_charges_e": {"Cs": 0.91, "Cl": -0.08, "F": -0.76}, "mean_basin_volumes_Å3": {"Cs": 35.9, "Cl": 30.5, "F": 14.1}}, "ground_state": {"method": "r²SCAN+rVV10", "program": "our DFT code", "energy_above_hull_meV_per_atom": 12, "magnetic_order": "none"}, "notes_on_the_results": {"notes": ["The basins leave out 6% of the cell, where the density is under 0.001 electrons per bohr³."]}, "run_times": {"this_property": ["Our DFT code, r²SCAN+rVV10 single point with Bader charges (4 atoms, 384 k-points): 10 s on 4 vCPUs (Intel Xeon)."]}}